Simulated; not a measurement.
{"formula": "MgAuZn4", "space_group": "Cmcm", "property": "Bader charges", "method": {"name": "r²SCAN, with Bader's analysis of the density", "program": "our DFT code", "known_error": "In our tests on over 100 crystals, our DFT code's and VASP's mean charges of an element differed by 0.01 e in the median, and by about 0.3 e at most, in perchlorates, where our DFT code's match a calculation with all the electrons."}, "notes": ["Sites are numbered by element in the order of the structure's list, and are given only where an element's atoms differ by 0.05 e or more.", "A Bader charge is not an oxidation state: in a salt it's usually smaller, and in an alloy it also counts how the atoms share the space.", "Our own script averages the atoms' charges, and gives any maximum of the density on a bond between two like atoms of a non-metal or metalloid to those atoms.", "Electrons between the atoms, as in an electride, count as an atom's unless the density has a maximum there.", "The values leave out spin–orbit coupling."], "structure": {"cell": {"a": 3.097, "b": 15.333, "c": 8.173}, "sites": [["Mg", "4c", 0, 0.3975, 0.25], ["Au", "4c", 0, 0.7489, 0.25], ["Zn", "4a", 0, 0, 0], ["Zn", "4c", 0, 0.574, 0.25], ["Zn", "8f", 0, 0.1682, 0.0307]], "relaxed_in": "r²SCAN", "starting_structure": "a calculated one from the Alexandria database"}, "values": {"mean_charges_e": {"Mg": 1.57, "Au": -1.23, "Zn": -0.09}, "charges_of_unlike_sites_e": {"Zn1": -0.4, "Zn2": -0.14, "Zn3": 0.1}, "mean_basin_volumes_Å3": {"Mg": 6.3, "Au": 23.5, "Zn": 16.8}}, "ground_state": {"method": "r²SCAN", "program": "our DFT code", "energy_above_hull_meV_per_atom": 68, "magnetic_order": "none"}, "run_times": {"this_property": ["Our DFT code, r²SCAN single point with Bader charges (12 atoms, 540 k-points): 12 s on 16 vCPUs (AMD EPYC)."]}}